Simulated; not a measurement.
{"formula": "BaSrBiSbO6", "space_group": "F-43m", "property": "band gap", "method": {"name": "HSE06, without phonons or spin–orbit coupling, but for the values that name the coupling", "program": "dft", "known_error": "In our tests on 56 compounds of Tl, Pb or Bi, HSE06 without spin–orbit coupling missed the measured gap by 0.5 eV on average, and was usually too wide."}, "notes": ["HSE06's band edges were sought on its k-mesh, at points where the ground state's bands lie at or near their edges, and where its own levels pointed to a narrower gap. So a place that symmetry doesn't fix is usually taken from those bands, and is only rough.", "The change that spin–orbit coupling makes to the gap is from HSE06 made self-consistent with it.", "In our tests on 16 gaps under 4 eV, HSE06 with the coupling was 0.2 eV narrower than measured on average, and it can be 1 eV narrower in an ionic crystal.", "Coordinates of k are in the reciprocal axes of the conventional cell."], "values": {"band_gap_eV": 2.75, "gap_type": "indirect", "valence_top_at": "X", "conduction_bottom_at": "L", "least_direct_gap_eV": 4.07, "least_direct_gap_at": "near k = (0.64, 0.46, 0.4)", "band_gap_with_spin_orbit_eV": 2.47, "least_direct_gap_with_spin_orbit_eV": 3.79}, "structure": {"cell": {"a": 8.525}, "sites": [["Ba", "4a", 0, 0, 0], ["Sr", "4b", 0.5, 0.5, 0.5], ["Bi", "4c", 0.25, 0.25, 0.25], ["Sb", "4d", 0.75, 0.75, 0.75], ["O", "24g", 0.5174, 0.25, 0.25]], "relaxed_in": "r²SCAN", "starting_structure": "a calculated one from the Materials Project"}, "ground_state": {"method": "r²SCAN", "program": "dft", "energy_above_hull_meV_per_atom": 61, "band_gap_eV": 2.23, "band_gap_with_spin_orbit_eV": 1.97, "magnetic_order": "none"}, "notes_on_the_results": {"notes": ["The remaining notes are on the crystal's structure and ground state.", "Another structure of this formula, one from the Materials Project in space group P-1, lies 43 meV per atom below the crystal."]}, "run_times": {"this_property": ["HSE06 single point with band energies, 2 runs (10 atoms): 10 s (3×3×3 k-mesh, bands at 3 k-points) and 18 s (4×4×4 k-mesh, bands at 1 k-point) on 16 vCPUs (Intel Xeon).", "HSE06+SOC single point with band energies (10 atoms, 3×3×3 k-mesh, bands at 3 k-points): 1.8 min on 16 vCPUs (Intel Xeon).", "Together these used 36 vCPU-minutes."]}}